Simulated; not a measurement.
{"formula": "RbPd2F5", "space_group": "Imma", "property": "surface energy and band edges", "of": {"face": "(1 1 0)", "terminations": ["RbF, with F at 0.27 Å beneath it as cut", "F, with F at 0.16 Å and 2 Pd at 0.96 Å beneath it as cut"]}, "method": {"name": "r²SCAN on a slab, with HSE06 for the band edges that are marked so", "program": "dft"}, "notes": ["The cut breaks 15.1 Rb–F (2.90 to 3.16 Å) and 5.6 Pd–F (2.16 to 2.17 Å) bonds per nm², for the two new faces together.", "The slab's two sides differ, so its energy and stress are their means, and any pair of numbers is in the order of the terminations.", "The slab is bare and stoichiometric. A learned potential (PET-OMat) chose its cut and starting positions, from which r²SCAN relaxed it, with its middle held.", "The remaining notes are on the crystal's structure and ground state.", "r²SCAN can choose the wrong magnetic order, or give one to a crystal that really has none."], "caution": "Some of these results are doubtful; see the notes after them.", "values": {"mean_surface_energy_J_per_m2": null, "ionisation_energy_eV": null, "electron_affinity_eV": null}, "structure": {"cell": {"a": 6.306, "b": 7.747, "c": 10.636}, "sites": [["Rb", "4e", 0, 0.25, 0.6007], ["Pd", "4a", 0, 0, 0], ["Pd", "4c", 0.25, 0.25, 0.25], ["F", "4e", 0, 0.25, 0.9098], ["F", "16j", 0.2341, 0.0705, 0.381]], "relaxed_in": "r²SCAN", "starting_structure": "a calculated one from the Materials Project", "slab": {"atoms": 80, "thickness_A": 24.5, "surface_cell": {"a": 7.3, "b": 7.3, "gamma": 93.6}}}, "ground_state": {"method": "r²SCAN", "program": "dft", "energy_above_hull_meV_per_atom": 4, "magnetic_order": "antiferromagnetic"}, "notes_on_the_results": {"notes": ["The slab, or the cell that it's set against, may not have kept the crystal's state of spins and orbitals, since the slab has under a quarter of that cell's gap. So its figures are unreliable, and none is given as a value.", "The remaining notes are on the crystal's structure and ground state.", "Without a U, the gap in r²SCAN of a compound with moments on an open d shell can be several times too narrow."], "on_the_method": {"known_error": "None applies, since it gives no value."}}, "run_times": {"this_property": ["The learned potential PET-OMat, first guess at the structure, which DFT may not use (16 atoms): 7 s on 4 vCPUs (Intel Xeon).", "The learned potential PET-OMat, screening and relaxations of candidate slabs, 3 runs (at most 96 atoms): from 88 s (1 face) to 7.7 min (12 faces) on 16 vCPUs (AMD EPYC), summing to 12 min.", "r²SCAN single point, 24 runs (spin-polarised): from 14 s (16 atoms, 112 k-points) to 42 min (96 atoms, 40 k-points, cell with vacuum) on 16 vCPUs, summing to 3.8 h.", "r²SCAN single point (160 atoms, 36 k-points, spin-polarised, cell with vacuum): 30 min on 32 vCPUs (Intel Xeon).", "r²SCAN relaxation in a fixed cell, 9 runs (spin-polarised, cell with vacuum): from 2.2 min (32 atoms, 16 k-points, 5 steps) to 20 min (96 atoms, 15 k-points, 6 steps) on 16 vCPUs, summing to 82 min.", "r²SCAN relaxation in a fixed cell (160 atoms, 16 k-points, spin-polarised, cell with vacuum, 7 steps): 27 min on 32 vCPUs (Intel Xeon).", "r²SCAN single point with band energies, 3 runs (spin-polarised): from 14 s (16 atoms, 75 k-points, bands at 1 k-point) to 9.2 min (80 atoms, 16 k-points, bands at 20 k-points, cell with vacuum) on 16 vCPUs (Intel Xeon), summing to 18 min.", "r²SCAN single point with band energies (16 atoms, 36 k-points, bands at 1 k-point, spin-polarised): 15 s on 4 vCPUs (Intel Xeon).", "r²SCAN single point with band energies (160 atoms, 36 k-points, bands at 14 k-points, spin-polarised, cell with vacuum): 38 min on 32 vCPUs (Intel Xeon).", "HSE06 single point with band energies (16 atoms, 36 k-points, bands at 2 k-points, spin-polarised): 54 s on 16 vCPUs (AMD EPYC).", "HSE06 single point, 3 runs (spin-polarised, cell with vacuum): from 3.6 min (32 atoms, 9 k-points) to 26 min (64 atoms, 6 k-points) on 16 vCPUs, summing to 39 min.", "HSE06 single point (96 atoms, 6 k-points, spin-polarised, cell with vacuum): 20 min on 32 vCPUs (Intel Xeon).", "Together these used 162 vCPU-hours.", "These runs were for 5 cuts of its faces together."]}}